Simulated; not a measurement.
{"formula": "Y4In5", "space_group": "P6_3/mcm", "property": "optical response and colour of a metal", "method": {"name": "r²SCAN", "program": "dft", "known_error": "In our tests on 21 metals, its reflectance near 633 nm missed the measured one by 4 percentage points in the median, but by 19 to 28 in copper, TiN and AuAl₂, and in an earlier test by 38 in VN."}, "notes": ["The spectrum is that of independent particles, without local fields or spin–orbit coupling. The free electrons' damping isn't calculated, but taken as 0.1 eV. The transitions between bands are smeared by 0.1 eV, and their lifetimes, which would smooth peaks and dips, are left out.", "A reflectance is a flat surface's at normal incidence, and the colour is that of its mirror reflection in daylight. They and ε are means over polarisations. The film is free-standing and has that mean ε, and the sunlight is AM1.5G. The sphere is far smaller than the wavelength, and a value for a range is a mean over photon energy.", "The lowest plasmon is taken as the first energy at which ε₁ rises through zero with an ε₂ under 2, or under 5 if that zero is sharp. The strongest peak of energy loss can lie far higher. Over 8 eV ε₁ often grazes zero, so the plasmon can be many eV wide, and another zero could have counted. Its energy hasn't been tested against measurement."], "structure": {"cell": {"a": 9.248, "c": 6.464}, "sites": [["Y", "2b", 0, 0, 0], ["Y", "6g", 0.3691, 0, 0.25], ["In", "4d", "1/3", "2/3", 0], ["In", "6g", 0.7004, 0, 0.25]], "relaxed_in": "r²SCAN", "starting_structure": "a calculated one from the Alexandria database"}, "values": {"unscreened_plasma_energy_of_free_electrons_eV": 2.71, "least_unscreened_plasma_energy_over_polarisations_eV": 2.33, "polarisation_of_plasmon_and_onset": "along c", "lowest_plasmon_eV": 12.42, "interband_onset_eV": null, "reflectance_percent": {"450 nm": 55, "550 nm": 62, "633 nm": 63, "650 nm": 63}, "permittivity_at_633_nm": {"ε1": -8.1, "ε2": 21}, "interband_ε2": {"0.5 eV": 96, "0.75 eV": 53, "1 eV": 44, "1.25 eV": 34, "1.5 eV": 26, "2 eV": 21, "3 eV": 10, "5 eV": 7.6}, "plasmonic_quality_−ε1/ε2_at_633_nm": 0.38, "colour_CIELAB": {"L*": 83, "a*": -1, "b*": 5, "C*": 6}, "sunlight_absorbed_by_an_opaque_piece_percent": 36, "daylight_through_a_10_nm_film_percent": 25, "width_of_hyperbolic_range_eV": 0.0, "absorption_of_a_small_sphere_in_water_um2_per_um3": {"400 to 700 nm": 19, "700 to 1350 nm": 4.7}, "mean_interband_ε2_from_800_to_2500_nm": 47}, "ground_state": {"method": "r²SCAN", "program": "dft", "energy_above_hull_meV_per_atom": 87, "magnetic_order": "none"}, "notes_on_the_results": {"notes": ["The free electrons' plasma energy is 2.71 eV (2.3 across c and 3.4 along c). The plasmon is given for light polarised along c, where the crystal conducts best. That polarisation's ε₁ first rises through zero at 4.26 eV, but with an ε₂ of 7.2 that is too damped to count as a plasmon. The lowest zero that is sharp, or has little loss, is the plasmon at 12.42 eV.", "For light polarised along c, the ε₂ of the transitions between bands is already over 1 at 0.3 eV, the lowest energy that is looked at, so no onset is given. A clear window, in which it stays under 1 just above the plasmon, is looked for only where the plasmon lies under 5 eV.", "At 633 nm, depending on the polarisation, it reflects 62% across c and 65% along c, a contrast of 3 points.", "The absorption of a small sphere of it in water has no strong, clear peak between 0.5 and 5 eV, but rises to 72 μm² per μm³ by 5 eV. The sphere's plasmon needs ε₁ near −3.5 and a small ε₂.", "From 4.26 eV to 4.57 eV, ε₁ is negative for one polarisation and positive for another. But to count as hyperbolic it has to be larger in size than ε₂ in both, and no such range is 0.05 eV wide. Within that stretch it comes nearest at 4.40 eV, where ε is −1.8 + 7.8i across c and 0.57 + 8.1i along c."]}, "run_times": {"this_property": ["r²SCAN single point with independent-particle optics (18 atoms, 175 k-points, 282 bands, k·p interpolation between the k-points): 2.2 min on 4 vCPUs (AMD EPYC)."]}}